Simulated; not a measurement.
{"formula": "Zr2Pd2Ga3", "space_group": "C2/m", "property": "relaxed structure and formation energy", "method": {"name": "r²SCAN", "program": "dft", "known_error": "On alloys and other crystals with few anions or none in our tests, it missed measured formation enthalpies by 0.05 eV per atom and volumes by 1.5% on average. Its competing phases and elements may have used any of our builds. Put on one zero, their energies agreed within 0.13 meV per atom in nine of ten, but about one magnetic run in fifty ended in another state."}, "notes": ["A learned potential took the relaxation's first steps, and DFT finished it. No distortion of lower symmetry was looked for, except any that an order of spins or orbitals brings, so the crystal may be unstable against one.", "The hull is built from a list of measured and predicted phases of these elements, in the same method. Most of those were relaxed by a learned potential and then loosely by DFT, which in a few left the potential's cell as it was.", "In our tests the cohesive energies of 22 transition metals missed by 0.4 eV per atom on average, and a compound carries its elements' errors in proportion.", "The states at the Fermi level are averaged over about 0.1 eV.", "A label such as Ga1 counts that element's sites, in the structure's order.", "The formation energy is relative to ω-Zr (lower in r²SCAN than its usual form), fcc Pd (ferromagnetic in r²SCAN, unlike the real metal; the moments lower that metal by about 10 meV per Pd atom) and α-Ga.", "Our list of phases has no other structure of this formula, so none was compared."], "values": {"formation_energy_eV_per_atom": -0.683, "energy_above_hull_meV_per_atom": 76, "cohesive_energy_eV_per_atom": 4.7, "band_gap_eV": 0.0, "states_at_fermi_level_per_eV_per_atom": 0.38, "unenhanced_sommerfeld_coefficient_mJ_per_K2_per_mol_of_atoms": 0.89, "density_g_per_cm3": 8.44, "volume_Å3_per_atom": 16.99, "magnetic_order": "none", "dimensions_of_bonding": 3, "is_polar": false, "nearest_neighbours_Å": {"Pd–Ga": 2.53, "Ga–Ga": 2.56, "Zr–Ga": 2.79}, "neighbours": {"Zr": "7 Ga at 2.79 to 3.23 Å, 5 Pd (2 at 2.98, 2 at 3.03 and 1 at 3.19 Å) and 3 Zr (1 at 3.54 and 2 at 3.56 Å)", "Pd": "4 Ga (1 at 2.53, 2 at 2.57 and 1 at 2.61 Å), 3 Pd (1 at 2.79 and 2 at 3.13 Å) and 5 Zr (2 at 2.98, 2 at 3.03 and 1 at 3.19 Å) [distorted cuboctahedron]", "Ga1": "4 Ga at 2.56 Å, 2 Pd at 2.61 Å and 6 Zr (4 at 3.14 and 2 at 3.23 Å)", "Ga2": "3 Pd (1 at 2.53 and 2 at 2.57 Å), 2 Ga at 2.56 Å and 4 Zr (2 at 2.79, 1 at 2.90 and 1 at 2.93 Å)"}, "lowest_mixture_of_other_formulas": [{"formula": "ZrPdGa2", "space_group": "Cmcm", "share_of_atoms": 0.571, "formation_energy_eV_per_atom": -0.718, "structure_is_from": "OQMD"}, {"formula": "ZrPdGa", "space_group": "P2_1/m", "share_of_atoms": 0.429, "formation_energy_eV_per_atom": -0.814, "structure_is_by_analogy": true}], "energy_above_that_mixture_meV_per_atom": 76}, "structure": {"cell": {"a": 9.776, "b": 3.977, "c": 6.698, "beta": 114.03}, "sites": [["Zr", "4i", 0.3614, 0, 0.2289], ["Pd", "4i", 0.1147, 0, 0.427], ["Ga", "2a", 0, 0, 0], ["Ga", "4i", 0.3433, 0, 0.7854]], "relaxed_in": "r²SCAN", "before_relaxation": {"source": "a calculated one from the Alexandria database", "space_group": "C2/m", "cell": {"a": 9.829, "b": 4.007, "c": 6.751, "beta": 113.82}, "sites": [["Zr", "4i", 0.3625, 0, 0.2281], ["Pd", "4i", 0.1143, 0, 0.4266], ["Ga", "2a", 0, 0, 0], ["Ga", "4i", 0.3417, 0, 0.7853]]}}, "notes_on_the_results": {"notes": ["No lower state came from starting with parallel or opposed spins."]}, "run_times": {"relaxation_and_ground_state": ["The learned potential PET-MAD, first guess at the structure, which DFT may not use (7 atoms): 20 s on 4 vCPUs (Intel Xeon).", "r²SCAN single point, 7 runs (7 atoms): from 6 s (72 k-points, spin-polarised) to 29 s (288 k-points, spin-polarised, light settings) on 4 vCPUs, summing to 92 s.", "r²SCAN single point, 5 runs: from 8 s to 16 s (both of those: 14 atoms, 144 k-points, spin-polarised, light settings) on 16 vCPUs, summing to 63 s.", "r²SCAN relaxation (7 atoms, 384 k-points, 6 steps): 17 s on 16 vCPUs (Intel Xeon).", "r²SCAN single point with band energies (7 atoms, 400 k-points, bands at 482 k-points): 11 s on 16 vCPUs (Intel Xeon).", "Together these used 32 vCPU-minutes."]}}